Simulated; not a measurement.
{"formula": "Sr2InHfO6", "space_group": "P2_1/c", "property": "plasma frequency and Fermi velocity", "method": {"name": "r²SCAN", "program": "The DFT code and BoltzTraP2 26.3.1", "known_error": "In our tests on 28 metals, its plasma frequencies missed the measured ones by 13% in the median and were mostly too high, most of all in the magnets Fe and FeSn, at 1.7 and 2.6 times the measured."}, "notes": ["BoltzTraP2 interpolated the bands from 4244 irreducible k-points. The sums over the Fermi surface are at 300 K, without spin–orbit coupling. The plasma frequency is Drude's, unscreened. All electrons are taken to have one mean free path λ, which isn't calculated. Correlations that make electrons heavier are left out.", "These are the figures of the magnetic order that is given, and can change much with that order.", "The remaining notes are on the crystal's structure and ground state.", "r²SCAN can give a metal moments that are too large, or that the real one lacks, and can choose the wrong order."], "caution": "The crystal's structure or ground state is in some doubt; see the notes after the results.", "values": {"plasma_frequency_eV": 1.24, "rms_fermi_velocity_1e5_m_per_s": 1.11, "resistivity_times_mean_free_path_1e-16_ohm_m2": 39.3, "lowest_plasma_frequency_eV": 1.2, "highest_plasma_frequency_eV": 1.29, "resistivity_times_mean_free_path_along_best_axis_1e-16_ohm_m2": 38.1, "resistivity_times_mean_free_path_along_worst_axis_1e-16_ohm_m2": 41.1, "spin_polarisation_of_current_percent": -100}, "structure": {"cell": {"a": 5.795, "b": 5.851, "c": 10.043, "beta": 125.16}, "sites": [["Sr", "4e", 0.2408, 0.0356, 0.749], ["In", "2a", 0, 0, 0], ["Hf", "2d", 0.5, 0, 0.5], ["O", "4e", 0.178, 0.2085, 0.4609], ["O", "4e", 0.2512, 0.7184, 0.4585], ["O", "4e", 0.3312, 0.0215, 0.2547]], "relaxed_in": "r²SCAN", "starting_structure": "a calculated one from the Alexandria database"}, "ground_state": {"method": "r²SCAN", "program": "dft", "energy_above_hull_meV_per_atom": 106, "magnetic_order": "ferromagnetic"}, "notes_on_the_results": {"notes": ["The plasma frequency is 1.29 eV along b, 1.23 at 6° from the normal to the ab plane and 1.20 at 6° from a, with a root mean square of 1.24.", "The resistivity times λ is 38.1 × 10⁻¹⁶ Ω m² at 6° from the normal to the ab plane, 38.9 along b and 41.1 at 6° from a, with a harmonic mean of 39.3.", "The mean plasma frequency is 0.01 eV for the majority spin and 1.24 eV for the minority spin, which add in squares. In these sums the two spins have 0.00 and 0.66 states per eV and atom. With one relaxation time, the current's spin polarisation is 100%, in favour of the minority spin.", "The remaining notes are on the crystal's structure and ground state.", "The crystal's carriers and moments are those of holes in its anions' p bands. A functional without exact exchange spreads such holes too far, and so can a hybrid on the same symmetric structure. A real crystal would probably trap them, on single anions or in bonds between two, and not be a magnetic metal."]}, "run_times": {"this_property": ["r²SCAN single point with band energies, 18 runs (20 atoms, 336 k-points, spin-polarised): from 47 s (bands at 217 k-points) to 2.0 min (bands at 320 k-points) on 16 vCPUs (AMD EPYC), summing to 24 min.", "BoltzTraP2, band interpolation and Boltzmann transport, 4 runs (20 atoms): from 3 s (18 bands, 84 irreducible k-points) to 12 s (19 bands, 1,505 irreducible k-points) on 4 vCPUs (AMD EPYC), summing to 24 s.", "BoltzTraP2, band interpolation and Boltzmann transport (20 atoms, 19 bands, 4,244 irreducible k-points): 45 s on 32 vCPUs (AMD EPYC).", "Together these used 7.0 vCPU-hours."]}}